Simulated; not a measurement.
{"formula": "Cr2GaC", "space_group": "P6_3/mmc", "property": "the elastic constants, and the bulk, shear and Young's moduli", "method": {"name": "small strains, starting from the crystal as relaxed in r²SCAN", "program": "VASP 6.6.1", "run_in": "r²SCAN", "as_run": ["VASP strained the relaxed crystal, in r²SCAN."], "in_general": "The cell is strained slightly along each independent direction, its atoms are relaxed, and the elastic constants are read from the stresses, in the ground state's own method and magnetic order. The moduli are Hill's means for a dense polycrystal at 0 K. They say how a perfect crystal gives at first, and nothing of when it yields or breaks. Our DFT code, VASP or ABINIT gives the forces and stresses, and our own scripts fit the constants to them. Outside our DFT code they also relax the atoms, and they correct VASP's stress for its cutoff."}, "notes": ["VASP strained the relaxed crystal, in r²SCAN."], "structure": {"cell": {"a": 2.963, "c": 12.475}, "sites": [["Cr", "4f", "1/3", "2/3", 0.5836], ["Ga", "2c", "1/3", "2/3", 0.25], ["C", "2a", 0, 0, 0]], "relaxed_in": "r²SCAN", "starting_structure": "a calculated one from the Materials Project"}, "values": {"bulk_modulus_in_GPa": 143, "shear_modulus_in_GPa": 95, "Young's_modulus_in_GPa": 233}, "notes_on_the_results": {"notes": ["Elastic constants in GPa (atoms relaxed under strains of about 2%, x along a and y in the plane of a and b): C₁₁ = 263, C₁₂ = 92.2, C₁₃ = 73.8, C₃₃ = 284, C₄₄ = 100.", "A polycrystal, by Hill's mean: bulk modulus 143 GPa, shear modulus 94.9 GPa, Young's modulus 233 GPa, Poisson's ratio 0.23."]}, "run_times": {"this_calculation": ["The learned potential PET-OMat, finite-difference Hessian to precondition DFT's relaxation, 5 runs (8 atoms): 10 to 11 s each on 4 vCPUs (AMD EPYC), summing to 52 s.", "VASP, r²SCAN relaxation in a fixed cell for the elastic constants, 5 runs (8 atoms, 3,174 k-points, spin-polarised): from 22 min (2 steps) to 3.3 h (3 steps) on 32 vCPUs, summing to 8.8 h.", "Together these used 282 vCPU-hours."]}}